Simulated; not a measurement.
{"formula": "WC", "space_group": "P-6m2", "property": "sound speeds, the Debye temperature, and rough estimates of the thermal conductivity", "method": {"name": "Christoffel's equation for sound, starting from the crystal as relaxed in LDA", "program": "dft", "run_in": "LDA", "by_quantity": ["Debye temperature, longitudinal speed of sound, transverse speed of sound: LDA, from the elastic constants"], "in_general": "The elastic constants, from strained cells in the ground state's own method, give the speeds and the Debye temperature. Cahill's model gives the conductivity of a glass, and Slack's formula a rough one for the crystal, with no scattering calculated and the anharmonicity guessed from Poisson's ratio. In our test on 51 measured crystals, with r²SCAN's elastic constants, Slack's was typically off by a factor of 2.6, either way. The ground state's own program gives the stresses. Our own scripts fit the elastic constants to them, and apply the published formulas."}, "values": {"longitudinal_sound_speed_of_a_polycrystal_in_km/s": 7.19, "shear_sound_speed_of_a_polycrystal_in_km/s": 4.35, "Debye_mean_of_the_sound_speeds_in_km/s": 4.79, "highest_sound_speed_in_any_direction_in_km/s": 7.98, "lowest_sound_speed_in_any_direction_in_km/s": 3.95, "acoustic_impedance_of_a_polycrystal_in_MRayl": 115.4, "Debye_temperature_from_the_elastic_constants_in_K": 659, "least_lattice_thermal_conductivity_at_300_K_by_Cahill's_model_in_W/(m_K)": 1.46, "lattice_thermal_conductivity_at_300_K_by_Slack's_formula_in_W/(m_K)": null}, "structure": {"cell": {"a": 2.884, "c": 2.812}, "sites": [["W", "1a", 0, 0, 0], ["C", "1d", "1/3", "2/3", 0.5]], "relaxed_in": "LDA", "starting_structure": "a measured one from the Crystallography Open Database"}, "notes_on_the_results": {"notes": ["Sound, from the elastic constants by the DFT code's LDA: in a polycrystal 7.19 km/s lengthwise and 4.35 in shear, from a bulk modulus of 425 GPa, a shear modulus of 304 GPa and a density of 16.06 g/cm³. Its acoustic impedance is 115.4 MRayl.", "The three waves' speeds in km/s are 6.87, 4.53 and 3.95 along a; 7.98, 4.53 and 4.53 along c. Over all directions they range from 3.95 to 7.98.", "Debye temperature: 659 K, from a mean speed of 4.79 km/s, which is over the single crystal's directions and weights the slowest waves most.", "Cahill's model gives 1.46 W/(m K) at 300 K for the conductivity that its lattice would have as a glass, which is roughly the least that it could have.", "In LDA it is a metal, whose electrons carry and scatter heat, so Slack's estimate is left out."]}, "run_times": {"this_calculation": ["LDA relaxation in a fixed cell for the elastic constants, 2 runs (2 atoms, 22,736 k-points, 1 step): 23 s each on 4 vCPUs (Intel Xeon).", "LDA relaxation in a fixed cell for the elastic constants, 2 runs (2 atoms, 22,736 k-points, 3 steps): 68 to 74 s each on 16 vCPUs (Intel Xeon).", "Together these used 41 vCPU-minutes."]}}